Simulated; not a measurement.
{"material": "amorphous Sc₂O₃ on InGaAs₂", "family": "amorphous insulators on silicon, germanium and other cubic channels", "design": {"channel": "InGaAs2", "host": "Sc", "guest": null, "share": 0.5, "nitrogen": 0}, "what": "one periodic stack of amorphous Sc₂O₃ and InGaAs₂(001), with two interfaces", "formula": "Ga24In24Sc58As40O99", "method": "A stack is periodic, with two abrupt interfaces on InGaAs₂(001), and has no native oxide, interlayer, hydrogen or fixed charge. Both of the channel's faces end in Ga and In. The insulator has just enough extra anions to take the electrons of the faces' cut bonds. The channel is an unstrained, ordered cell of eight atoms, and not a random alloy. The insulator was melted and quenched between the faces by the learned potential PET-MAD, with every mass set to 25 u, under restraints that keep the channel whole, its back bonds free of anions, the anions apart and the film unpolarised. Then r²SCAN relaxed it for up to about eight steps at one k-point, with the channel's inner planes held, and lined up the two sides by the potentials at their atoms. The insulator's edges are medians over 6 cells of the glass alone, which PET-MAD quenched and r²SCAN relaxed. They are from PBE0 with 1/ε∞ of exact exchange, in one snapshot of PET-MAD's zero-point and 300 K vibrations. The channel's edges are HSE06's at r²SCAN's lattice, with the valence edge raised as spin–orbit coupling raises r²SCAN's. The code is our DFT code, but for the channel's lattice and spin–orbit shift and the glass's ε∞, which are VASP's.", "check_against_measurements": {"summary": "This method failed its check, against internal photoemission from one group on 12 channels and photoemission from seven groups on silicon. Between channels, a change in the insulator's conduction edge over the channel's valence edge was 0.68 eV off (root mean square), where 0.5 was allowed and predicting no change gives 0.70. A change of insulator was 0.69 eV off for electrons, against 0.64, and 0.87 for holes, against 0.92. Without silica, both were about twice as far off as predicting no change. Against internal photoemission, the conduction edges of insulators other than silica lay 0.5 eV too low on silicon, on average, and 0.5 eV too high on germanium. Barriers for holes were 0.7 eV too high on average, and Al₂O₃'s and HfO₂'s on silicon 0.9 to 2.3 eV too high. Nine of the alloy channels weren't compared, SiGe among them. The channel's gap, which the barrier for electrons subtracts, is unchecked, as are the density, the permittivity and the bonds.", "properties": {}}, "caveats": ["The potential feels no long-range field, and it sets where the ions near the interface end up, and so the interface's dipole. Melting eight pairs again in r²SCAN moved their mean barriers by up to 0.7 eV, and the standard errors leave that out.", "A stack has a gap if r²SCAN gives it over 0.3 eV at its one k-point. The others are averaged in, and the mean is unsound if they are the majority.", "By our own rule, a cell is partly crystallised if its cations' strongest Bragg peak is over half a perfect crystal's. Glassy ones have 0.15 to 0.4 of it, and some lie between.", "The hybrid's gaps of these glasses can miss those of real films by about 2 eV either way. Silica's is 9.9 eV against a measured 8.9 (Afanas'ev and Stesmans, 2000)."], "this_stack": {"electron_barrier_ev": 2.408, "hole_barrier_ev": 2.849, "r2scan_gap_at_one_k_point_ev": 1.331}, "mean_of_all_stacks": {"electron_barrier_ev": 2.674, "hole_barrier_ev": 2.582, "percent_with_a_gap": 100.0}, "partly_crystallised": false, "strongest_bragg_peak_of_the_cations": 0.266, "mean_atom_of_the_channel_faces": {"bonds_to_insulator_anions": 2.125, "bonds_to_insulator_cations": 0.188, "bonds_along_the_face": 0.0, "share_with_under_four_bonds": 0.062}, "largest_force_left_ev_angstrom": 0.112, "quench_ps": 14.1, "structure_from_learned_potential": {"lattice_angstrom": [[11.782, 0.0, 0.0], [0.0, 11.782, 0.0], [0.0, 0.0, 32.321]], "sites_fractional": [["Ga", 0.0152, 0.02, 0.4601], ["In", 0.2309, 0.2432, 0.4573], ["Ga", 0.9306, 0.485, 0.4665], ["In", 0.3223, 0.7867, 0.4658], ["Ga", 0.5248, 0.0077, 0.4463], ["In", 0.7174, 0.2407, 0.4627], ["Ga", 0.5224, 0.5019, 0.4408], ["In", 0.7264, 0.7316, 0.4582], ["As", 0.0994, 0.3873, 0.4196], ["As", 0.3871, 0.1356, 0.4116], ["As", 0.1295, 0.8705, 0.4213], ["As", 0.3918, 0.6374, 0.4084], ["As", 0.6233, 0.3609, 0.4034], ["As", 0.8865, 0.1349, 0.4148], ["As", 0.624, 0.8678, 0.4047], ["As", 0.8818, 0.6305, 0.4134], ["Ga", 0.9989, 0.2531, 0.3675], ["In", 0.2487, 0.9987, 0.3678], ["Ga", 0.0095, 0.7536, 0.3683], ["In", 0.2451, 0.5012, 0.3682], ["Ga", 0.4963, 0.2484, 0.3617], ["In", 0.7616, 0.0076, 0.3658], ["Ga", 0.5024, 0.7529, 0.3609], ["In", 0.7559, 0.5044, 0.3639], ["As", 0.1151, 0.125, 0.319], ["As", 0.385, 0.375, 0.319], ["As", 0.1151, 0.625, 0.319], ["As", 0.385, 0.875, 0.319], ["As", 0.6151, 0.125, 0.319], ["As", 0.885, 0.375, 0.319], ["As", 0.6151, 0.625, 0.319], ["As", 0.885, 0.875, 0.319], ["Ga", 0.0, 0.0, 0.2734], ["In", 0.25, 0.25, 0.2734], ["Ga", 0.0, 0.5, 0.2734], ["In", 0.25, 0.75, 0.2734], ["Ga", 0.5, 0.0, 0.2734], ["In", 0.75, 0.25, 0.2734], ["Ga", 0.5, 0.5, 0.2734], ["In", 0.75, 0.75, 0.2734], ["As", 0.1151, 0.375, 0.2278], ["As", 0.385, 0.125, 0.2278], ["As", 0.1151, 0.875, 0.2278], ["As", 0.385, 0.625, 0.2278], ["As", 0.6151, 0.375, 0.2278], ["As", 0.885, 0.125, 0.2278], ["As", 0.6151, 0.875, 0.2278], ["As", 0.885, 0.625, 0.2278], ["Ga", 0.0, 0.25, 0.1823], ["In", 0.25, 0.0, 0.1823], ["Ga", 0.0, 0.75, 0.1823], ["In", 0.25, 0.5, 0.1823], ["Ga", 0.5, 0.25, 0.1823], ["In", 0.75, 0.0, 0.1823], ["Ga", 0.5, 0.75, 0.1823], ["In", 0.75, 0.5, 0.1823], ["As", 0.1151, 0.125, 0.1367], ["As", 0.385, 0.375, 0.1367], ["As", 0.1151, 0.625, 0.1367], ["As", 0.385, 0.875, 0.1367], ["As", 0.6151, 0.125, 0.1367], ["As", 0.885, 0.375, 0.1367], ["As", 0.6151, 0.625, 0.1367], ["As", 0.885, 0.875, 0.1367], ["Ga", 0.0049, 0.0002, 0.0908], ["In", 0.2528, 0.2493, 0.0888], ["Ga", 0.0034, 0.4956, 0.0925], ["In", 0.2541, 0.7529, 0.09], ["Ga", 0.5026, 0.0044, 0.0884], ["In", 0.7534, 0.2446, 0.0898], ["Ga", 0.4977, 0.5014, 0.0904], ["In", 0.744, 0.7582, 0.0928], ["As", 0.1195, 0.3825, 0.041], ["As", 0.3924, 0.1387, 0.0384], ["As", 0.1329, 0.8925, 0.0438], ["As", 0.3978, 0.6418, 0.0424], ["As", 0.6175, 0.3766, 0.0481], ["As", 0.8955, 0.1206, 0.0422], ["As", 0.6389, 0.8961, 0.0435], ["As", 0.9, 0.6387, 0.0534], ["Ga", 0.0203, 0.2387, 0.998], ["In", 0.2471, 0.0294, 0.99], ["Ga", 0.0189, 0.7516, 0.0069], ["In", 0.2259, 0.5541, 0.0042], ["Ga", 0.4911, 0.2953, 0.9927], ["In", 0.8092, 0.9763, 0.9881], ["Ga", 0.5444, 0.764, 0.9979], ["In", 0.749, 0.5305, 0.0158], ["O", 0.6837, 0.0151, 0.9472], ["Sc", 0.1544, 0.3683, 0.5608], ["O", 0.9483, 0.7817, 0.8674], ["O", 0.2338, 0.088, 0.7539], ["Sc", 0.3763, 0.0216, 0.778], ["Sc", 0.1609, 0.1604, 0.8098], ["O", 0.0593, 0.1799, 0.5659], ["O", 0.142, 0.1013, 0.4807], ["O", 0.1198, 0.6673, 0.9772], ["Sc", 0.6408, 0.2124, 0.5677], ["O", 0.5648, 0.8379, 0.5892], ["Sc", 0.3684, 0.7061, 0.8175], ["O", 0.0896, 0.7744, 0.6323], ["O", 0.0299, 0.8902, 0.7231], ["O", 0.9145, 0.3608, 0.7843], ["Sc", 0.0851, 0.1726, 0.6318], ["O", 0.121, 0.9615, 0.9051], ["Sc", 0.5744, 0.2683, 0.7662], ["Sc", 0.4078, 0.5185, 0.6801], ["Sc", 0.5173, 0.0322, 0.9388], ["O", 0.9178, 0.985, 0.5029], ["Sc", 0.9807, 0.8745, 0.916], ["O", 0.9405, 0.2572, 0.9489], ["O", 0.4564, 0.431, 0.9689], ["Sc", 0.8914, 0.2812, 0.5742], ["O", 0.0404, 0.4672, 0.7116], ["Sc", 0.6195, 0.5988, 0.7594], ["O", 0.6069, 0.3168, 0.5139], ["O", 0.2885, 0.0489, 0.8381], ["O", 0.8917, 0.7079, 0.5849], ["Sc", 0.5568, 0.2524, 0.8838], ["Sc", 0.3834, 0.1327, 0.6115], ["Sc", 0.0629, 0.0575, 0.7287], ["O", 0.3832, 0.718, 0.5226], ["O", 0.6966, 0.859, 0.8694], ["O", 0.8474, 0.0124, 0.8388], ["Sc", 0.59, 0.5083, 0.9439], ["Sc", 0.8728, 0.7948, 0.7359], ["O", 0.3806, 0.8478, 0.7762], ["O", 0.3986, 0.2475, 0.7696], ["O", 0.2057, 0.7676, 0.8396], ["O", 0.1102, 0.2118, 0.6982], ["O", 0.6947, 0.7494, 0.7309], ["O", 0.5123, 0.8436, 0.9496], ["Sc", 0.5979, 0.514, 0.8478], ["Sc", 0.0641, 0.6727, 0.8404], ["O", 0.5879, 0.431, 0.7476], ["O", 0.9958, 0.4019, 0.5525], ["O", 0.3172, 0.5316, 0.8032], ["Sc", 0.9213, 0.8205, 0.6296], ["O", 0.2815, 0.8434, 0.6782], ["Sc", 0.286, 0.2433, 0.7177], ["O", 0.6056, 0.0373, 0.556], ["O", 0.8078, 0.154, 0.5461], ["O", 0.9151, 0.2079, 0.6292], ["O", 0.3346, 0.026, 0.9308], ["O", 0.3139, 0.8046, 0.5942], ["O", 0.7555, 0.4507, 0.9601], ["Sc", 0.1926, 0.5164, 0.7572], ["Sc", 0.6351, 0.9194, 0.7302], ["O", 0.0201, 0.1054, 0.7864], ["O", 0.4975, 0.6498, 0.6367], ["Sc", 0.7371, 0.468, 0.5241], ["O", 0.743, 0.5067, 0.8154], ["Sc", 0.4705, 0.9264, 0.5445], ["Sc", 0.5879, 0.5136, 0.6098], ["O", 0.185, 0.3294, 0.8003], ["Sc", 0.1461, 0.4605, 0.6578], ["O", 0.6318, 0.5812, 0.4756], ["O", 0.4097, 0.8127, 0.8654], ["O", 0.4357, 0.4722, 0.4872], ["O", 0.7221, 0.2049, 0.7918], ["Sc", 0.5033, 0.604, 0.521], ["O", 0.5193, 0.2062, 0.9469], ["O", 0.9056, 0.3736, 0.8686], ["Sc", 0.6742, 0.4128, 0.695], ["O", 0.5196, 0.0485, 0.7449], ["O", 0.9207, 0.835, 0.9734], ["Sc", 0.8422, 0.0862, 0.7823], ["Sc", 0.9584, 0.0254, 0.5646], ["Sc", 0.8129, 0.3403, 0.919], ["O", 0.6299, 0.6387, 0.9849], ["Sc", 0.2617, 0.8992, 0.873], ["O", 0.2706, 0.2825, 0.5226], ["O", 0.2752, 0.5647, 0.6429], ["O", 0.0901, 0.5405, 0.8742], ["O", 0.4385, 0.9196, 0.4826], ["Sc", 0.6631, 0.9742, 0.6163], ["O", 0.5553, 0.0746, 0.8817], ["O", 0.6439, 0.2416, 0.7072], ["O", 0.6525, 0.6012, 0.5584], ["O", 0.6497, 0.0749, 0.4727], ["O", 0.3578, 0.0444, 0.5558], ["O", 0.4747, 0.2536, 0.5812], ["O", 0.1277, 0.1479, 0.9674], ["Sc", 0.7845, 0.3331, 0.8269], ["Sc", 0.5452, 0.1195, 0.6825], ["O", 0.8966, 0.0203, 0.9225], ["O", 0.3897, 0.1911, 0.675], ["O", 0.4397, 0.5047, 0.5682], ["O", 0.6938, 0.0126, 0.6847], ["Sc", 0.7344, 0.0406, 0.8867], ["O", 0.1695, 0.3266, 0.6206], ["O", 0.7836, 0.5416, 0.7303], ["O", 0.8087, 0.9326, 0.5794], ["Sc", 0.7926, 0.1785, 0.6723], ["O", 0.6404, 0.405, 0.8954], ["Sc", 0.3062, 0.63, 0.5853], ["O", 0.5596, 0.6162, 0.8969], ["Sc", 0.199, 0.0927, 0.54], ["O", 0.116, 0.9526, 0.5529], ["Sc", 0.7304, 0.7591, 0.5712], ["O", 0.7386, 0.2171, 0.8812], ["O", 0.7061, 0.8225, 0.5127], ["O", 0.1286, 0.201, 0.8721], ["O", 0.1699, 0.5464, 0.5629], ["O", 0.0546, 0.5448, 0.7958], ["O", 0.8395, 0.3523, 0.6878], ["O", 0.5351, 0.6435, 0.8112], ["O", 0.0072, 0.9835, 0.6251], ["O", 0.9006, 0.1381, 0.7214], ["O", 0.4817, 0.6259, 0.7214], ["O", 0.3765, 0.2775, 0.8703], ["Sc", 0.1242, 0.7687, 0.6922], ["Sc", 0.1741, 0.9079, 0.6089], ["Sc", 0.5571, 0.7833, 0.8931], ["Sc", 0.8822, 0.5382, 0.7786], ["O", 0.8954, 0.7163, 0.789], ["O", 0.7867, 0.928, 0.7663], ["Sc", 0.8237, 0.8472, 0.8296], ["O", 0.9346, 0.7076, 0.6867], ["O", 0.5309, 0.4229, 0.6583], ["O", 0.7171, 0.555, 0.6527], ["Sc", 0.6378, 0.7078, 0.6718], ["Sc", 0.3623, 0.3641, 0.8148], ["Sc", 0.2876, 0.1538, 0.8911], ["Sc", 0.4379, 0.3506, 0.532], ["Sc", 0.3745, 0.7673, 0.7217], ["O", 0.5436, 0.354, 0.8252], ["O", 0.2762, 0.419, 0.7101], ["Sc", 0.8901, 0.54, 0.6749], ["O", 0.8879, 0.566, 0.5147], ["O", 0.7402, 0.8088, 0.6397], ["O", 0.5188, 0.8356, 0.6916], ["Sc", 0.9664, 0.3111, 0.7258], ["O", 0.2222, 0.0777, 0.6185], ["O", 0.6677, 0.1547, 0.6276], ["O", 0.7407, 0.3753, 0.5777], ["Sc", 0.0268, 0.1299, 0.9161], ["Sc", 0.0572, 0.4121, 0.8409], ["O", 0.826, 0.374, 0.4819], ["Sc", 0.7469, 0.9959, 0.5187], ["O", 0.4843, 0.009, 0.6346], ["Sc", 0.9936, 0.5725, 0.5691], ["Sc", 0.4355, 0.8375, 0.6351], ["O", 0.2234, 0.6683, 0.7313], ["O", 0.0013, 0.5163, 0.6294]]}, "structure_after_r2scan": {"lattice_angstrom": [[11.782, 0.0, 0.0], [0.0, 11.782, 0.0], [0.0, 0.0, 32.321]], "sites_fractional": [["Ga", 0.0016, 0.014, 0.4617], ["In", 0.2137, 0.2306, 0.4615], ["Ga", 0.9147, 0.4806, 0.4685], ["In", 0.3168, 0.7885, 0.4612], ["Ga", 0.517, 0.0106, 0.4416], ["In", 0.7017, 0.2375, 0.4627], ["Ga", 0.508, 0.4998, 0.4419], ["In", 0.7088, 0.7256, 0.4579], ["As", 0.0913, 0.3794, 0.4203], ["As", 0.3778, 0.1409, 0.4111], ["As", 0.1213, 0.8684, 0.4208], ["As", 0.3839, 0.6348, 0.4064], ["As", 0.6133, 0.3616, 0.404], ["As", 0.8798, 0.1351, 0.4159], ["As", 0.6194, 0.8662, 0.4031], ["As", 0.8752, 0.6293, 0.4156], ["Ga", 0.9959, 0.2492, 0.3679], ["In", 0.2453, 0.9969, 0.3683], ["Ga", 0.0063, 0.7513, 0.3686], ["In", 0.2387, 0.4938, 0.3691], ["Ga", 0.4925, 0.247, 0.3613], ["In", 0.7606, 0.006, 0.3662], ["Ga", 0.4991, 0.7495, 0.3604], ["In", 0.7526, 0.5012, 0.3653], ["As", 0.1151, 0.125, 0.319], ["As", 0.385, 0.375, 0.319], ["As", 0.1151, 0.625, 0.319], ["As", 0.385, 0.875, 0.319], ["As", 0.6151, 0.125, 0.319], ["As", 0.885, 0.375, 0.319], ["As", 0.6151, 0.625, 0.319], ["As", 0.885, 0.875, 0.319], ["Ga", 0.0, 0.0, 0.2734], ["In", 0.25, 0.25, 0.2734], ["Ga", 0.0, 0.5, 0.2734], ["In", 0.25, 0.75, 0.2734], ["Ga", 0.5, 0.0, 0.2734], ["In", 0.75, 0.25, 0.2734], ["Ga", 0.5, 0.5, 0.2734], ["In", 0.75, 0.75, 0.2734], ["As", 0.1151, 0.375, 0.2278], ["As", 0.385, 0.125, 0.2278], ["As", 0.1151, 0.875, 0.2278], ["As", 0.385, 0.625, 0.2278], ["As", 0.6151, 0.375, 0.2278], ["As", 0.885, 0.125, 0.2278], ["As", 0.6151, 0.875, 0.2278], ["As", 0.885, 0.625, 0.2278], ["Ga", 0.0, 0.25, 0.1823], ["In", 0.25, 0.0, 0.1823], ["Ga", 0.0, 0.75, 0.1823], ["In", 0.25, 0.5, 0.1823], ["Ga", 0.5, 0.25, 0.1823], ["In", 0.75, 0.0, 0.1823], ["Ga", 0.5, 0.75, 0.1823], ["In", 0.75, 0.5, 0.1823], ["As", 0.1151, 0.125, 0.1367], ["As", 0.385, 0.375, 0.1367], ["As", 0.1151, 0.625, 0.1367], ["As", 0.385, 0.875, 0.1367], ["As", 0.6151, 0.125, 0.1367], ["As", 0.885, 0.375, 0.1367], ["As", 0.6151, 0.625, 0.1367], ["As", 0.885, 0.875, 0.1367], ["Ga", 0.0023, 0.9988, 0.0908], ["In", 0.2485, 0.25, 0.0891], ["Ga", 0.0047, 0.4927, 0.0912], ["In", 0.2522, 0.7519, 0.0906], ["Ga", 0.5041, 0.0008, 0.0891], ["In", 0.7512, 0.2454, 0.0883], ["Ga", 0.4983, 0.5002, 0.0903], ["In", 0.7497, 0.7521, 0.0924], ["As", 0.1192, 0.3778, 0.0389], ["As", 0.3797, 0.1258, 0.0393], ["As", 0.1218, 0.8802, 0.0439], ["As", 0.3918, 0.6364, 0.0449], ["As", 0.6067, 0.3706, 0.0448], ["As", 0.8905, 0.1127, 0.0416], ["As", 0.6345, 0.8851, 0.044], ["As", 0.8969, 0.6278, 0.05], ["Ga", 0.0155, 0.232, 0.9976], ["In", 0.2282, 0.016, 0.9913], ["Ga", 0.0246, 0.7316, 0.003], ["In", 0.2488, 0.5281, 0.9975], ["Ga", 0.4574, 0.284, 0.9943], ["In", 0.7972, 0.9623, 0.9888], ["Ga", 0.5279, 0.7522, 0.0011], ["In", 0.7392, 0.527, 0.0117], ["O", 0.6608, 0.0053, 0.9511], ["Sc", 0.1309, 0.3398, 0.5665], ["O", 0.9288, 0.7517, 0.869], ["O", 0.2017, 0.0548, 0.7571], ["Sc", 0.3437, 0.9895, 0.781], ["Sc", 0.1305, 0.1298, 0.8126], ["O", 0.0387, 0.1549, 0.5698], ["O", 0.1294, 0.0864, 0.4846], ["O", 0.1333, 0.6506, 0.976], ["Sc", 0.6202, 0.1991, 0.5688], ["O", 0.546, 0.8254, 0.5843], ["Sc", 0.341, 0.6845, 0.8195], ["O", 0.0538, 0.7409, 0.6367], ["O", 0.9837, 0.8616, 0.7287], ["O", 0.8852, 0.3295, 0.7876], ["Sc", 0.0625, 0.141, 0.6358], ["O", 0.0948, 0.9544, 0.9048], ["Sc", 0.5399, 0.241, 0.7687], ["Sc", 0.3871, 0.4611, 0.6946], ["Sc", 0.4932, 0.0158, 0.9434], ["O", 0.9042, 0.9754, 0.504], ["Sc", 0.957, 0.8612, 0.9141], ["O", 0.919, 0.2426, 0.9517], ["O", 0.407, 0.4245, 0.9736], ["Sc", 0.8703, 0.2596, 0.5799], ["O", 0.0092, 0.4382, 0.7174], ["Sc", 0.5812, 0.5731, 0.7592], ["O", 0.5916, 0.3095, 0.5153], ["O", 0.2576, 0.023, 0.8414], ["O", 0.8648, 0.6841, 0.5883], ["Sc", 0.5205, 0.2287, 0.8856], ["Sc", 0.3632, 0.1096, 0.6112], ["Sc", 0.0298, 0.0254, 0.7323], ["O", 0.3939, 0.7368, 0.5174], ["O", 0.6732, 0.8349, 0.8753], ["O", 0.8203, 0.9831, 0.8418], ["Sc", 0.5585, 0.4932, 0.9464], ["Sc", 0.8301, 0.7679, 0.7397], ["O", 0.3465, 0.8162, 0.7754], ["O", 0.3672, 0.2134, 0.773], ["O", 0.1868, 0.7368, 0.8482], ["O", 0.0804, 0.1781, 0.7017], ["O", 0.6563, 0.7226, 0.7312], ["O", 0.4872, 0.8309, 0.9532], ["Sc", 0.5638, 0.4867, 0.8505], ["Sc", 0.0511, 0.6329, 0.8515], ["O", 0.5315, 0.4055, 0.7442], ["O", 0.973, 0.3815, 0.5588], ["O", 0.2839, 0.5054, 0.8055], ["Sc", 0.8904, 0.7946, 0.6331], ["O", 0.2215, 0.8301, 0.6844], ["Sc", 0.2536, 0.2057, 0.7212], ["O", 0.5901, 0.0267, 0.5546], ["O", 0.7885, 0.1406, 0.5479], ["O", 0.8916, 0.1756, 0.6332], ["O", 0.3104, 0.9988, 0.9317], ["O", 0.2836, 0.7615, 0.6028], ["O", 0.732, 0.4466, 0.9558], ["Sc", 0.154, 0.4879, 0.7624], ["Sc", 0.5972, 0.8915, 0.7308], ["O", 0.9887, 0.0761, 0.7895], ["O", 0.4824, 0.6379, 0.6306], ["Sc", 0.7222, 0.4532, 0.5274], ["O", 0.7098, 0.4684, 0.8201], ["Sc", 0.463, 0.9121, 0.5367], ["Sc", 0.5654, 0.4927, 0.611], ["O", 0.1536, 0.2999, 0.8015], ["Sc", 0.1217, 0.4313, 0.664], ["O", 0.6142, 0.579, 0.4766], ["O", 0.3925, 0.7975, 0.8649], ["O", 0.4198, 0.4672, 0.4878], ["O", 0.6874, 0.1752, 0.7945], ["Sc", 0.4855, 0.5985, 0.5228], ["O", 0.4801, 0.1942, 0.948], ["O", 0.8764, 0.3473, 0.8718], ["Sc", 0.6455, 0.3847, 0.6969], ["O", 0.4837, 0.0192, 0.7454], ["O", 0.9201, 0.8195, 0.9725], ["Sc", 0.8082, 0.0556, 0.7848], ["Sc", 0.9394, 0.0009, 0.5681], ["Sc", 0.7853, 0.3183, 0.9222], ["O", 0.6113, 0.629, 0.9832], ["Sc", 0.2434, 0.8786, 0.8783], ["O", 0.2524, 0.2736, 0.525], ["O", 0.2656, 0.5226, 0.654], ["O", 0.08, 0.4941, 0.881], ["O", 0.4227, 0.9282, 0.4755], ["Sc", 0.6405, 0.959, 0.6158], ["O", 0.5295, 0.0507, 0.8855], ["O", 0.6139, 0.2149, 0.7102], ["O", 0.6337, 0.5834, 0.5594], ["O", 0.6409, 0.0702, 0.4711], ["O", 0.3417, 0.0136, 0.5564], ["O", 0.4519, 0.2342, 0.5799], ["O", 0.1216, 0.1427, 0.9633], ["Sc", 0.7566, 0.3004, 0.8299], ["Sc", 0.5144, 0.0929, 0.6848], ["O", 0.8696, 0.0049, 0.9245], ["O", 0.3607, 0.1666, 0.6766], ["O", 0.4196, 0.4887, 0.5691], ["O", 0.6624, 0.9863, 0.6862], ["Sc", 0.7062, 0.0197, 0.8896], ["O", 0.1423, 0.2987, 0.6266], ["O", 0.7449, 0.5058, 0.7355], ["O", 0.7891, 0.9143, 0.5806], ["Sc", 0.7647, 0.1509, 0.6754], ["O", 0.592, 0.3807, 0.9003], ["Sc", 0.2923, 0.5896, 0.599], ["O", 0.5285, 0.596, 0.8989], ["Sc", 0.1789, 0.0572, 0.5454], ["O", 0.0929, 0.9214, 0.5583], ["Sc", 0.7092, 0.7437, 0.5707], ["O", 0.7081, 0.198, 0.8837], ["O", 0.6863, 0.8156, 0.5125], ["O", 0.0927, 0.187, 0.8726], ["O", 0.1526, 0.5149, 0.5736], ["O", 0.0199, 0.5196, 0.8039], ["O", 0.8114, 0.324, 0.6905], ["O", 0.5037, 0.6124, 0.812], ["O", 0.9878, 0.9578, 0.6303], ["O", 0.8689, 0.1085, 0.725], ["O", 0.4488, 0.6037, 0.7201], ["O", 0.3399, 0.2485, 0.8721], ["Sc", 0.0789, 0.7403, 0.6982], ["Sc", 0.1485, 0.874, 0.6175], ["Sc", 0.5312, 0.7644, 0.8975], ["Sc", 0.8468, 0.5095, 0.7843], ["O", 0.8406, 0.6848, 0.7917], ["O", 0.7445, 0.9009, 0.7698], ["Sc", 0.7953, 0.8163, 0.8337], ["O", 0.8946, 0.6801, 0.6908], ["O", 0.507, 0.3985, 0.6584], ["O", 0.6905, 0.53, 0.6563], ["Sc", 0.6088, 0.6828, 0.6719], ["Sc", 0.3276, 0.3359, 0.8167], ["Sc", 0.2479, 0.1323, 0.8968], ["Sc", 0.4184, 0.341, 0.5324], ["Sc", 0.3323, 0.7415, 0.7189], ["O", 0.5087, 0.3288, 0.8264], ["O", 0.2419, 0.3803, 0.7182], ["Sc", 0.8608, 0.511, 0.6796], ["O", 0.877, 0.5509, 0.5185], ["O", 0.7072, 0.7877, 0.6392], ["O", 0.4802, 0.8107, 0.6897], ["Sc", 0.9368, 0.2803, 0.73], ["O", 0.2025, 0.0515, 0.6174], ["O", 0.646, 0.1356, 0.6287], ["O", 0.721, 0.3581, 0.5805], ["Sc", 0.9981, 0.1156, 0.9179], ["Sc", 0.0317, 0.3732, 0.8463], ["O", 0.8094, 0.3695, 0.4813], ["Sc", 0.7321, 0.9886, 0.5184], ["O", 0.4648, 0.9889, 0.6344], ["Sc", 0.9766, 0.551, 0.5758], ["Sc", 0.4256, 0.8117, 0.629], ["O", 0.1842, 0.6368, 0.7332], ["O", 0.977, 0.4915, 0.6359]]}, "definitions": "The barrier for holes is the channel's valence edge less the insulator's, and that for electrons is the insulator's conduction edge less the channel's. By our own rule, the glass's valence edge passes over one filled level for every 20 anions, which in oxides usually puts it 0.2 to 0.7 eV under the highest, and with nitrogen can put it further. Its conduction edge passes over up to as many empty levels that are spread over fewer than ten atoms.", "run_times": ["r²SCAN and HSE06 on the channel's crystal in our DFT code (8 atoms): 279 s on 16 vCPUs (AMD EPYC).", "melt, quench and vibrations of the glass with PET-MAD, 6 runs (105 atoms): 959 to 2,937 s each on 4 vCPUs (AMD EPYC, Intel Xeon).", "r²SCAN relaxation of the glass in our DFT code, 6 runs (105 atoms): 75 to 466 s each on 16 vCPUs (AMD EPYC, Intel Xeon).", "levels of the glass in our DFT code, once with HSE06 and twice with dielectric-dependent PBE0, 6 runs (105 atoms): 253 to 497 s each on 16 vCPUs (AMD EPYC).", "melt and quench of the insulator on the channel with PET-MAD, 10 runs (245 atoms): 587 to 1,402 s each on 16 vCPUs (AMD EPYC, Intel Xeon).", "r²SCAN relaxation of the stack in our DFT code, 10 runs (245 atoms): 255 to 1,276 s each on 16 vCPUs (AMD EPYC, Intel Xeon)."]}